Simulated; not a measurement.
{"formula": "CoPO3F·3H2O", "space_group": "P-1", "property": "a calculation that gave no result", "of": {"calculation": "the peeling of one layer"}, "method": {"name": "the peeling of one layer, for the crystal as relaxed in r²SCAN+U+rVV10 (U = 2.3 eV on Co)", "program": "The DFT code for the ground state"}, "notes": ["Those differ slightly, which adds to the error of any difference between the runs, and can by itself fail a check.", "The remaining notes are on the crystal's structure and ground state.", "In our tests on oxides, the gap in r²SCAN with a U missed measured ones by 0.5 eV on average, and was about as often too wide as too narrow.", "r²SCAN+U+rVV10 can choose the wrong magnetic order, or give one to a crystal that really has none."], "structure": {"cell": {"a": 4.742, "b": 5.565, "c": 10.159, "alpha": 96.27, "beta": 99.59, "gamma": 92.11}, "sites": [["Co", "1a", 0, 0, 0], ["Co", "1f", 0.5, 0, 0.5], ["H", "2i", 0.0082, 0.7567, 0.3978], ["H", "2i", 0.0299, 0.1952, 0.3833], ["H", "2i", 0.1425, 0.5378, 0.9018], ["H", "2i", 0.2335, 0.5535, 0.4208], ["H", "2i", 0.2548, 0.1773, 0.2864], ["H", "2i", 0.3623, 0.746, 0.8882], ["P", "2i", 0.4332, 0.173, 0.8068], ["O", "2i", 0.1606, 0.7109, 0.8909], ["O", "2i", 0.1922, 0.7195, 0.4517], ["O", "2i", 0.2212, 0.2335, 0.8992], ["O", "2i", 0.2313, 0.2292, 0.3802], ["O", "2i", 0.2959, 0.121, 0.6592], ["O", "2i", 0.3631, 0.02, 0.1511], ["F", "2i", 0.3756, 0.5859, 0.1836]], "relaxed_in": "r²SCAN+U+rVV10 (U = 2.3 eV on Co)", "starting_structure": "a calculated one from the Materials Project"}, "ground_state": {"method": "r²SCAN+U+rVV10", "program": "dft", "energy_above_hull_meV_per_atom": 3, "magnetic_order": "ferrimagnetic"}, "notes_on_the_results": {"notes": ["One of the crystal's layers was to be taken out into vacuum, but its electrons with a U went into other orbitals than they fill in the crystal.", "The remaining notes are on the crystal's structure and ground state.", "Its opposed Co moments are equal, as in an antiferromagnet, and it counts as ferrimagnetic only because no symmetry relates their sites."]}, "run_times": {"this_calculation": ["r²SCAN+U+rVV10 single point, 2 runs (30 atoms, spin-polarised): 17 s (75 k-points) and 44 s (15 k-points, cell with vacuum) on 16 vCPUs (AMD EPYC).", "r²SCAN+U+rVV10 relaxation in a fixed cell (30 atoms, 15 k-points, spin-polarised, cell with vacuum, 9 steps): 77 s on 16 vCPUs (AMD EPYC).", "r²SCAN+U+rVV10 relaxation in a fixed cell (30 atoms, 15 k-points, spin-polarised, cell with vacuum, 10 steps): 15 min on 32 vCPUs (AMD EPYC).", "Together these used 8.8 vCPU-hours."]}}